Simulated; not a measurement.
{"formula": "YTi6Ge4", "space_group": "R-3m", "property": "orbital make-up of the electronic states", "method": {"name": "r²SCAN, with Löwdin's projections of the states", "program": "our DFT code", "known_error": "In our tests on 61 crystals, our DFT code and VASP agreed within 0.05 eV on a centre and 1 point on a share nine times in ten, but another choice of orbitals often changes a share by 10 to 60% of itself, and typically moves a centre by 0.1 eV, or by 0.3 for an early metal's d and 0.7 for a metal's p."}, "notes": ["Our DFT code projects the states on free atoms' orbitals, made orthogonal by Löwdin's method, and our own script averages over energy, so counts and shares are approximate.", "A shell's centre is the mean energy of the middle 80% of its filled states, over all its element's atoms, and its marks are the means around their 10% and 90% points. Its count includes its share of the bonds, so a formally empty shell has one too.", "Energies are from the Fermi level, and states are counted down to −17 eV. A shell may have gaps between its marks, so its centre is a mean and needn't be a level. Weight in a distant band can pull a mark far out, and the centre too.", "Densities of states are of both spins, and are converged to about 5%, except beside narrow peaks and in dips. Those at the Fermi level are averaged over about 0.1 eV, so beside a steep edge they take in its tail.", "The rest of the states lies in shells that aren't named, such as most elements' outer s, or in no orbital, as between the atoms. Most metals' empty p shells aren't projected on, so their neighbours' counts and shares take in part of that weight.", "The d shell of Y is wide enough to take in part of the neighbours' states, so its weight in the filled states and at the Fermi level can be too high.", "The remaining notes are on the crystal's structure and ground state.", "r²SCAN can give a metal moments that are too large, or that the real one lacks, and can choose the wrong order."], "structure": {"cell": {"a": 5.583, "c": 21.337}, "sites": [["Y", "3a", 0, 0, 0], ["Ti", "18h", 0.1644, 0.8356, 0.4359], ["Ge", "6c", 0, 0, 0.1298], ["Ge", "6c", 0, 0, 0.3328]], "relaxed_in": "r²SCAN", "starting_structure": "a calculated one from the Open Quantum Materials Database"}, "values": {"filled_shells": {"Y 4d": {"electrons_per_atom": 2.3, "centre_eV": -2.4, "lower_mark_eV": -7.8, "upper_mark_eV": -0.4}, "Ti 3d": {"electrons_per_atom": 2.9, "centre_eV": -1.62, "lower_mark_eV": -4.2, "upper_mark_eV": -0.3}, "Ge 4s": {"electrons_per_atom": 1.4, "centre_eV": -8.95, "lower_mark_eV": -10.0, "upper_mark_eV": -6.1}, "Ge 4p": {"electrons_per_atom": 3.2, "centre_eV": -2.87, "lower_mark_eV": -4.7, "upper_mark_eV": -1.2}}, "states_at_the_fermi_level_per_eV_per_atom": 0.66, "mean_states_per_eV_per_atom_in_ranges_from_the_fermi_level": {"−1.5 to 0 eV": 0.77, "−0.3 to 0 eV": 0.64, "0 to 0.3 eV": 0.76, "0 to 1.5 eV": 0.75}, "shares_at_the_fermi_level_percent": {"Ti 3d": 79, "Y 4d": 8, "Ge 4p": 7, "the rest": 5}, "states_at_the_fermi_level_per_eV_per_atom_of_its_element": {"Y 4d": 0.56, "Ti 3d": 0.96, "Ge 4s": 0.009, "Ge 4p": 0.13}}, "ground_state": {"method": "r²SCAN", "program": "our DFT code", "energy_above_hull_meV_per_atom": 100, "magnetic_order": "ferromagnetic"}, "notes_on_the_results": {"notes": ["Within 1.5 eV of the Fermi level the density of states, per eV and atom and averaged over about 0.1 eV, is highest (1.16) at −1.20 eV. Within 1.5 eV of the Fermi level it is lowest (0.59) at +0.40 eV."]}, "run_times": {"this_property": ["Our DFT code, r²SCAN single point with density of states (11 atoms, 8×8×8 k-mesh, 14×14×14 k-mesh for the density of states, spin-polarised): 58 s on 16 vCPUs (AMD EPYC)."]}}